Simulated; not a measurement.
{"formula": "CsNaHfO3", "space_group": "Cmcm", "property": "band gap", "method": {"name": "HSE06, without phonons or spin–orbit coupling, but for the values that name the coupling", "program": "dft", "known_error": "In our tests on crystals other than halides to which it gave 4 to 6 eV, HSE06 missed 14 measured band gaps by 0.4 eV on average, nearly always too narrow, and 28 edges of absorption by as much, either way."}, "notes": ["The change that spin–orbit coupling makes to the gap is from HSE06 made self-consistent with it.", "Coordinates of k are in the reciprocal axes of the conventional cell."], "structure": {"cell": {"a": 6.138, "b": 11.51, "c": 5.897}, "sites": [["Cs", "4c", 0, 0.2306, 0.25], ["Na", "4c", 0, 0.9252, 0.25], ["Hf", "4c", 0, 0.5529, 0.25], ["O", "4c", 0, 0.7179, 0.25], ["O", "8e", 0.2821, 0, 0]], "relaxed_in": "r²SCAN", "starting_structure": "a calculated one, made by putting other elements into a structure from the Materials Project or the Crystallography Open Database and relaxing it with the learned potential PET-OMat"}, "values": {"band_gap_eV": 5.41, "gap_type": "indirect", "valence_top_at": "zone-boundary point k = (0, 1, 0)", "conduction_bottom_at": "Γ", "least_direct_gap_eV": 5.55, "least_direct_gap_at": "Γ", "band_gap_with_spin_orbit_eV": 5.41, "least_direct_gap_with_spin_orbit_eV": 5.55}, "ground_state": {"method": "r²SCAN", "program": "dft", "energy_above_hull_meV_per_atom": 34, "band_gap_eV": 4.6, "band_gap_with_spin_orbit_eV": 4.59, "magnetic_order": "none"}, "run_times": {"this_property": ["HSE06 single point with band energies, 2 runs (12 atoms): 12 s (3×3×3 k-mesh, bands at 1 k-point) and 17 s (36 k-points, bands at 3 k-points) on 16 vCPUs (Intel Xeon).", "HSE06+SOC single point with band energies (12 atoms, 3×3×3 k-mesh, bands at 1 k-point): 83 s on 16 vCPUs (Intel Xeon).", "Together these used 30 vCPU-minutes."]}}